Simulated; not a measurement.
{"formula": "CuMgRhO4", "space_group": "Imma", "property": "magnetic moments under pressure", "method": {"name": "r²SCAN, from cells of slightly less and more volume with the shape and atoms relaxed, at 0 K", "program": "dft", "known_error": "In our tests of r²SCAN on three strongly magnetic metals, the net moment's fall with pressure was within 12% of the measured one in two of them, but three times too small in YFe₂, and in 29 crystals whose d ln m/d ln V was 1 or more, another meta-GGA found no magnetic order in half, and typically differed by a factor of two in the rest."}, "notes": ["The remaining notes are on the crystal's structure and ground state.", "r²SCAN binds monovalent Cu in oxides too weakly against divalent Cu and the metal, by about 0.1 eV for each Cu atom in our test against measurement. So it makes Cu₂O unstable against CuO and Cu, though the real one is stable.", "Without a U, r²SCAN can turn an insulating oxide or halide with moments into a metal.", "r²SCAN can give a metal moments that are too large, or that the real one lacks, and can choose the wrong order."], "caution": "The crystal's structure or ground state is in some doubt; see the notes after the results.", "structure": {"cell": {"a": 5.895, "b": 6.03, "c": 8.42}, "sites": [["Cu", "4c", 0.25, 0.25, 0.25], ["Mg", "4e", 0, 0.25, 0.6293], ["Rh", "4a", 0, 0, 0], ["O", "8h", 0, 0.0232, 0.2401], ["O", "8i", 0.2291, 0.25, 1.0103]], "relaxed_in": "r²SCAN", "starting_structure": "a calculated one from the Alexandria database"}, "values": {"log_moment_slope_with_log_volume": 0.04, "hydrostatic_bulk_modulus_GPa": 176}, "ground_state": {"method": "r²SCAN", "program": "dft", "energy_above_hull_meV_per_atom": 64, "magnetic_order": "ferromagnetic", "kind_of_order_is_decided_in_this_method": false}, "notes_on_the_results": {"notes": ["With 2% less and more volume (steps of 0.02 in ln V), and the shape and atoms relaxed, in the same magnetic order, the pressure changes by +3.69 and −3.36 GPa, which is a bulk modulus of 176 GPa. Each 1% of volume changes a by 0.35%, b by 0.27% and c by 0.38%.", "The integral of the spin density's size, which is 0.31 μB per atom, changes by −0.08% when squeezed and by +0.08% when stretched, so d ln m/d ln V is 0.04. The net moment doesn't change.", "The remaining notes are on the crystal's structure and ground state.", "The crystal's relaxation moved far from the starting structure.", "The magnetic order is undecided, since the lowest states are too close to rank with confidence."]}, "run_times": {"this_property": ["r²SCAN relaxation in a fixed cell, 6 runs (14 atoms, 576 k-points, spin-polarised): from 23 s (2 steps) to 45 s (5 steps) on 16 vCPUs (AMD EPYC), summing to 3.7 min."]}}